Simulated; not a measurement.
{"formula": "MnSnRuO6", "space_group": "P4_2nm", "property": "Bader charges", "method": {"name": "r²SCAN+U (U = 1.7 eV on Mn), with Bader's analysis of the density", "program": "our DFT code", "known_error": "In our tests on over 100 crystals, our DFT code's and VASP's mean charges of an element differed by 0.01 e in the median, and by about 0.3 e at most, in perchlorates, where our DFT code's match a calculation with all the electrons."}, "notes": ["A Bader charge is not an oxidation state: in a salt it's usually smaller, and in an alloy it also counts how the atoms share the space.", "Our own script averages the atoms' charges, and gives any maximum of the density on a bond between two like atoms of a non-metal or metalloid to those atoms.", "The values leave out spin–orbit coupling.", "The remaining notes are on the crystal's structure and ground state.", "The magnetic orders were compared without spin–orbit coupling, which is strong on Ru, and can change which is lowest.", "r²SCAN+U can choose the wrong magnetic order, or give one to a crystal that really has none."], "caution": "The crystal's structure or ground state is in some doubt; see the notes after the results.", "structure": {"cell": {"a": 4.574, "c": 9.219}, "sites": [["Mn", "2a", 0, 0, 0], ["Sn", "2a", 0, 0, 0.3329], ["Ru", "2a", 0, 0, 0.6663], ["O", "4c", 0.1839, 0.1839, 0.8387], ["O", "4c", 0.2007, 0.2007, 0.5031], ["O", "4c", 0.1961, 0.1961, 0.1583]], "relaxed_in": "r²SCAN+U (U = 1.7 eV on Mn)", "starting_structure": "a calculated one from the Alexandria database"}, "values": {"mean_charges_e": {"Mn": 2.04, "Sn": 2.61, "Ru": 1.97, "O": -1.1}, "mean_basin_volumes_Å3": {"Mn": 6.9, "Sn": 9.7, "Ru": 10.6, "O": 11.5}}, "ground_state": {"method": "r²SCAN+U", "program": "our DFT code", "energy_above_hull_meV_per_atom": 46, "magnetic_order": "ferrimagnetic"}, "notes_on_the_results": {"notes": ["The remaining notes are on the crystal's structure and ground state.", "The crystal has moments on Ru, which has no U, and in our tests on such compounds so narrow a gap in r²SCAN+U was typically a seventh of HSE06's."]}, "run_times": {"this_property": ["Our DFT code, r²SCAN+U single point with Bader charges (18 atoms, 192 k-points, spin-polarised): 1.7 min on 4 vCPUs (AMD EPYC)."]}}